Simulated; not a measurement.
{"formula": "Ti4FeN2", "space_group": "Cmcm", "property": "electric field gradients and quadrupole couplings", "method": {"name": "r²SCAN", "program": "dft", "known_error": "In our tests on 74 crystals, 83 quadrupole couplings of various elements lay typically 10% from the measured ones, and within 25% four times in five, though small ones can be far off."}, "notes": ["The gradients are for atoms at rest. Vzz is the tensor's principal value of largest size. A coupling is the size of eQVzz/h, for the isotope's tabulated quadrupole moment Q (Stone, IAEA, INDC(NDS)-0833, 2021). A site's number counts its element's sites in the structure's order."], "caution": "Some of these results are doubtful; see the notes after them.", "values": {"sites": {"Ti1": {"Vzz_1e21_V_per_m2": 2.24, "asymmetry": 0.56, "isotope": "49Ti", "quadrupole_coupling_size_MHz": 13.4, "highest_NQR_line_MHz": 2.78}, "Ti2": {"Vzz_1e21_V_per_m2": 1.89, "asymmetry": 0.1, "isotope": "49Ti", "quadrupole_coupling_size_MHz": 11.3, "highest_NQR_line_MHz": 2.42}, "Ti3": {"Vzz_1e21_V_per_m2": -1.97, "asymmetry": 0.96, "isotope": "49Ti", "quadrupole_coupling_size_MHz": 11.8, "highest_NQR_line_MHz": 2.27}, "Fe": {"Vzz_1e21_V_per_m2": 5.15, "asymmetry": 0.95}, "N": {"Vzz_1e21_V_per_m2": -0.25, "asymmetry": 0.11, "Vzz_axis": "at 79° to its shortest bond (to Ti)", "isotope": "14N", "quadrupole_coupling_size_MHz": 0.121, "highest_NQR_line_MHz": 0.094}}}, "structure": {"cell": {"a": 2.987, "b": 10.174, "c": 10.751}, "sites": [["Ti", "4a", 0, 0, 0], ["Ti", "4c", 0, 0.4297, 0.25], ["Ti", "8f", 0, 0.269, 0.6108], ["Fe", "4c", 0, 0.1101, 0.25], ["N", "8f", 0, 0.3661, 0.0588]], "relaxed_in": "r²SCAN", "starting_structure": "a calculated one from the Alexandria database"}, "ground_state": {"method": "r²SCAN", "program": "dft", "energy_above_hull_meV_per_atom": 58, "magnetic_order": "none"}, "notes_on_the_results": {"notes": ["Among the atoms of N, Vzz lies along 2 different directions.", "By Löwdin's projections, N's p orbital along the axis of Vzz holds 1.43 electrons, and the two across it 1.43 each on average. These counts move charge from anions to cations, so they compare only between sites with like neighbours, and to about 0.03 electron. In our tests an imbalance of under 0.2 electron followed the gradient poorly.", "At Ti1, Ti2, Ti3 and Fe, a coarser mesh of k-points may change the gradient by up to a quarter, or by 0.04 × 10²¹ V/m² where it is small.", "Where the asymmetry is near 1, Vzz's sign and axis say little."]}, "run_times": {"this_property": ["r²SCAN single point with electric field gradients, 2 runs (14 atoms): 12 s (576 k-points) and 22 s (1,176 k-points) on 16 vCPUs (AMD EPYC).", "r²SCAN single point (14 atoms, 576 k-points): 14 s on 16 vCPUs (AMD EPYC).", "Together these used 13 vCPU-minutes."]}}